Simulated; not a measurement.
{"formula": "CaV2O4", "space_group": "C222_1", "property": "magnetocrystalline anisotropy and orbital moments", "method": {"name": "r²SCAN with spin–orbit coupling, in the projected form, by second variation, without the spins' canting", "program": "dft", "known_error": "Our tests hardly cover such a crystal, and so don't give its error. r²SCAN has no unique form for spins that can tilt. On 60 random magnets with small cells, in the DFT code but with older PAW data and coarser k-meshes, the spin–orbit part in its multicollinear form, which we trust less, differed from the projected form's by a median of 21%, and had the other sign for 6."}, "notes": ["An element's sites are numbered as they come in the structure.", "The remaining notes are on the crystal's structure and ground state.", "In our tests on oxides, the gap in r²SCAN with a U missed measured ones by 0.5 eV on average, and was about as often too wide as too narrow.", "r²SCAN+U can choose the wrong magnetic order, or give one to a crystal that really has none.", "With a U, an order of the d orbitals can distort a crystal far more than it really does."], "caution": "Some of these results are doubtful; see the notes after them.", "values": {"anisotropy_constant_MJ_per_m3": 0.15, "anisotropy_energy_meV_per_magnetic_atom": 0.035, "easy_axis": "c", "hard_axis": "[1 0.03 0]", "direction_is_clear_of_the_known_error": false, "orbital_moments_μB": {"spins along c": {"V": -0.03}, "spins along [1 −3 0]": {"V": -0.023}}}, "structure": {"cell": {"a": 3.031, "b": 9.789, "c": 9.98}, "sites": [["Ca", "4b", 0, 0.1142, 0.25], ["V", "8c", 0.0014, 0.3678, 0.0687], ["O", "4a", 0.9737, 0, 0], ["O", "4b", 0, 0.4363, 0.25], ["O", "8c", 0.0108, 0.2686, 0.8929]], "relaxed_in": "r²SCAN+U (U = 1 eV on V)", "starting_structure": "a calculated one from the Open Quantum Materials Database"}, "ground_state": {"method": "r²SCAN+U", "program": "dft", "energy_above_hull_meV_per_atom": 9, "magnetic_order": "antiferromagnetic"}, "notes_on_the_results": {"notes": ["In the calculated order, spins are opposed in all of the V–V pairs at 2.93 Å and in all at 3.03 Å. The real crystal's pattern can be another.", "These values may be far off, even in sign, since it is an insulator whose V has 2 of one spin's d orbitals, and none of the other's, over 80% full.", "Spin–orbit coupling is added to the collinear state by second variation. In r²SCAN the spin moments within atomic spheres are V ±1.43, O2 ±0.05 μB. This calculation leaves out the U, so its moments and gap differ from the ground state's. Without spin–orbit coupling, and on a rough k-mesh, the gap is about 0.8 eV.", "The easiest direction comes out as c. Spins along [1 −3 0] cost 0.0354 meV per magnetic atom more, and along [1 0.03 0], the hardest, 0.0783. The barrier between the first two is K = 0.153 MJ/m³. K is less than semilocal functionals usually miss by in an insulator, so which direction is easier isn't settled.", "In meV per magnetic atom, the energy along [1 −3 0] less that along c is made of +0.0291 from spin–orbit coupling in second variation and +0.0063 from the dipolar fields between the atoms (without a sample's shape). Half the change in each element's spin–orbit energy is Ca −0.0003, V +0.0264, O +0.0030. That splits what two elements cause together equally between them, and would add up to the first part if second order were exact.", "Orbital moments are means over a site's atoms, projected on orthogonalised (Löwdin) atomic orbitals, in second variation, and positive where parallel to the atom's spin.", "The dipolar part is summed over the spin density of the run without spin–orbit coupling. It leaves out each atom's field on itself, taking an atom to be all the points that lie nearest to it. With touching spheres as the atoms, it would be +0.0048 meV per magnetic atom, in place of +0.0063.", "In its projected form, r²SCAN sees the spin density only along the direction that is being tested, so a tilt of the spins away from that direction has no exchange field. Symmetry lets the spins cant when they lie along some of these directions. The projected form leaves out the energy of that canting, which can exceed the whole anisotropy, and reverse its sign. Second variation in the multicollinear form, which includes canting but can also give an ion a false anisotropy, above all one of spin ½, would make the whole energy along [1 −3 0] less that along c −0.0031 meV per magnetic atom, in place of +0.0354, and [1 −2 0] the easiest direction.", "The finest k-mesh has 384 points, with a smearing of 0.05 eV. The directions are compared by their free energies at that smearing. The PAW data and the cutoff, of 594 eV, are the defaults of the DFT code.", "The anisotropy is for 0 K, and includes the dipolar energy. We haven't tested the orbital moments against measurements. The anisotropy belongs to the distorted crystal, and can be quite different in space group Cmcm, with which the relaxation began.", "The remaining notes are on the crystal's structure and ground state.", "The crystal's relaxation began in space group Cmcm with 14 atoms in the primitive cell, and didn't keep that symmetry.", "The crystal lies 9 meV per atom above another structure of this formula, one from the Materials Project in space group P2_1/c."]}, "run_times": {"this_property": ["r²SCAN single point, 2 runs (28 atoms, spin-polarised): 28 s (40 k-points) and 30 s (48 k-points) on 8 vCPUs (Intel Xeon).", "NumPy and SciPy, dipolar sum over the spin density: 12 s on 8 vCPUs (Intel Xeon).", "r²SCAN single point with force-theorem magnetic anisotropy, continued from the converged state, 3 runs (28 atoms, 48 k-points, spin-polarised): from 87 s to 7.5 min (384-point k-mesh for the non-self-consistent bands) on 8 vCPUs (Intel Xeon), summing to 14 min.", "Together these used 2.1 vCPU-hours."]}}